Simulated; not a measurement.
{"formula": "Pd3ZnSb", "space_group": "P2_1/m", "property": "Bader charges", "method": {"name": "r²SCAN, with Bader's analysis of the density", "program": "our DFT code", "known_error": "In our tests on over 100 crystals, our DFT code's and VASP's mean charges of an element differed by 0.01 e in the median, and by about 0.3 e at most, in perchlorates, where our DFT code's match a calculation with all the electrons."}, "notes": ["A Bader charge is not an oxidation state: in a salt it's usually smaller, and in an alloy it also counts how the atoms share the space.", "Our own script averages the atoms' charges, and gives any maximum of the density on a bond between two like atoms of a non-metal or metalloid to those atoms.", "Electrons between the atoms, as in an electride, count as an atom's unless the density has a maximum there.", "The values leave out spin–orbit coupling."], "values": {"mean_charges_e": {"Pd": -0.31, "Zn": 0.44, "Sb": 0.49}, "mean_basin_volumes_Å3": {"Pd": 16.8, "Zn": 11.6, "Sb": 17.9}}, "structure": {"cell": {"a": 5.399, "b": 4.346, "c": 7.262, "beta": 110.04}, "sites": [["Pd", "2e", -0.0027, 0.25, 0.2767], ["Pd", "2e", 0.3981, 0.25, 0.092], ["Pd", "2e", 0.6792, 0.25, 0.523], ["Zn", "2e", 0.8796, 0.25, 0.9007], ["Sb", "2e", 0.2991, 0.25, 0.6947]], "relaxed_in": "r²SCAN", "starting_structure": "a calculated one from the Alexandria database"}, "ground_state": {"method": "r²SCAN", "program": "our DFT code", "energy_above_hull_meV_per_atom": 77, "magnetic_order": "none"}, "run_times": {"this_property": ["Our DFT code, r²SCAN single point with Bader charges (10 atoms, 560 k-points): 20 s on 16 vCPUs (Intel Xeon)."]}}